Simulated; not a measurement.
{"formula": "Co2PdSn4Se12", "space_group": "C2/m", "property": "electric field gradients and quadrupole couplings", "method": {"name": "r²SCAN+rVV10", "program": "dft", "known_error": "In our tests on 74 crystals, none a known magnet or with a U, 83 quadrupole couplings lay typically 10% from the measured ones, but small ones can be far off, and in four salts with nearly degenerate d orbitals Fe's Mössbauer splittings were mostly 1.6 to 3 times too large."}, "notes": ["The gradients are for atoms at rest. Vzz is the tensor's principal value of largest size. A coupling is the size of eQVzz/h, for the isotope's tabulated quadrupole moment Q (Stone, IAEA, INDC(NDS)-0833, 2021). A site's number counts its element's sites in the structure's order.", "Spin–orbit coupling is left out, which can move the gradients at and beside Sn. In our tests it moved some heavy elements' by next to nothing, and Bi's in Bi₂Se₃ by over half.", "The gradients are those of the magnetic state, whose order, uneven filling of the orbitals or slight distortion can give a site a gradient or an asymmetry that the structure's symmetry forbids. Where it makes a site's atoms differ, the largest is given. An NQR line leaves out the hyperfine field of that order, which would split it.", "The remaining notes are on the crystal's structure and ground state.", "r²SCAN+rVV10 can choose the wrong magnetic order, or give one to a crystal that really has none."], "caution": "Some of these results are doubtful; see the notes after them.", "values": {"sites": {"Co": {"Vzz_1e21_V_per_m2": 9.17, "asymmetry": 0.26, "Vzz_axis": "towards a neighbouring Se", "isotope": "59Co", "quadrupole_coupling_size_MHz": 93.2, "highest_NQR_line_MHz": 19.8}, "Pd": {"Vzz_1e21_V_per_m2": null}, "Sn1": {"Vzz_1e21_V_per_m2": 3.74, "asymmetry": 0.28}, "Sn2": {"Vzz_1e21_V_per_m2": 1.37, "asymmetry": 0.02}, "Se1": {"Vzz_1e21_V_per_m2": 14.2, "asymmetry": 0.1}, "Se2": {"Vzz_1e21_V_per_m2": -6.77, "asymmetry": 0.34}, "Se3": {"Vzz_1e21_V_per_m2": -6.37, "asymmetry": 0.37}, "Se4": {"Vzz_1e21_V_per_m2": 6.24, "asymmetry": 0.69}, "Se5": {"Vzz_1e21_V_per_m2": -5.37, "asymmetry": 0.97}, "Se6": {"Vzz_1e21_V_per_m2": 23.4, "asymmetry": 0.2}}}, "structure": {"cell": {"a": 12.328, "b": 3.697, "c": 20.882, "beta": 102.02}, "sites": [["Co", "4i", 0.0726, 0, 0.2722], ["Pd", "2a", 0, 0, 0], ["Sn", "4i", 0.3078, 0, 0.5791], ["Sn", "4i", 0.4672, 0, 0.1233], ["Se", "4i", 0.0368, 0, 0.3764], ["Se", "4i", 0.1206, 0, 0.1137], ["Se", "4i", 0.1611, 0, 0.9454], ["Se", "4i", 0.3018, 0, 0.7089], ["Se", "4i", 0.3523, 0, 0.457], ["Se", "4i", 0.4416, 0, 0.2411]], "relaxed_in": "r²SCAN+rVV10", "starting_structure": "a calculated one from the Open Quantum Materials Database"}, "ground_state": {"method": "r²SCAN+rVV10", "program": "dft", "energy_above_hull_meV_per_atom": 118, "magnetic_order": "antiferromagnetic", "kind_of_order_is_decided_in_this_method": false}, "notes_on_the_results": {"notes": ["In 10²¹ V/m², Vzz comes out as +4.67 (asymmetry 0.95) at Pd. That isn't given as a value, since it's what is left of large parts that cancel, on which our codes have disagreed.", "Where the asymmetry is near 1, Vzz's sign and axis say little.", "The remaining notes are on the crystal's structure and ground state.", "The magnetic order is undecided, since the lowest states are too close to rank with confidence.", "The ground state's band edges weren't searched for again with spin–orbit coupling, so its gap with that may be too wide.", "In r²SCAN+rVV10, a gap as narrow as this crystal's is often half the real one, or less."]}, "run_times": {"this_property": ["r²SCAN+rVV10 single point with electric field gradients (38 atoms, 50 k-points, spin-polarised): 24 min on 16 vCPUs (Intel Xeon).", "r²SCAN+rVV10 single point (38 atoms, 50 k-points, spin-polarised): 13 min on 16 vCPUs (AMD EPYC).", "Together these used 10 vCPU-hours."]}}